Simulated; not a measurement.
{"formula": "Ti3SiN2", "space_group": "P6_3/mmc", "property": "dilute substitutional solute", "of": {"solute": "O", "on_the_site_of": "N"}, "method": {"name": "r²SCAN supercell, relaxed in a fixed cell and corrected for its strain", "program": "dft", "known_error": "In pure non-magnetic metals, plain r²SCAN missed 22 measured heats of solution by 0.13 eV on average and up to 0.5, 32 changes of volume by 0.6 Å³ and up to 3.8, with transition metals' the worst, and 18 bindings with a vacancy by 0.07 eV and up to 0.2, and all three heats at saturation were 0.3 to 0.7 eV too high; no compound was checked."}, "notes": ["One atom of O took the place of one of N in a supercell of 108 atoms that repeats every 8.9 Å, and the atoms were relaxed in the fixed cell."], "values": {"replaces": "N", "heat_of_solution_from_its_element_eV": -4.05, "chemical_potential_of_the_replaced_atom_for_that_heat_from_its_element_eV": -2.68, "heat_of_solution_at_saturation_eV": 0.46, "change_of_volume_Å3_per_solute_atom": 1.2}, "structure": {"cell": {"a": 2.97, "c": 17.755}, "sites": [["Ti", "2a", 0, 0, 0], ["Ti", "4f", "1/3", "2/3", 0.1366], ["Si", "2b", 0, 0, 0.25], ["N", "4f", "1/3", "2/3", 0.569]], "relaxed_in": "r²SCAN", "starting_structure": "a calculated one from the Open Quantum Materials Database"}, "ground_state": {"method": "r²SCAN", "program": "dft", "energy_above_hull_meV_per_atom": 42, "magnetic_order": "none"}, "notes_on_the_results": {"notes": ["Its heat of solution on N is −4.05 eV, counted from O₂ molecules, so dissolving it gives off heat. By these energies the host lies above a mixture of other phases, and so can't grow in equilibrium. The conditions that those would set stand in for its growth, and of them the one that favours the solute most is taken, with a chemical potential, counted from the element at 0 K, of −2.68 eV for N, in equilibrium with solid TiN from the Materials Project, solid TiSi from the Materials Project and solid Ti₅Si₃N (structure by analogy). At saturation the heat on N is 0.46 eV, with chemical potentials, counted from the elements at 0 K, of −4.40 eV for O and −2.57 eV for N, in equilibrium with solid TiN from the Materials Project, solid TiSi from the Materials Project, solid Ti₂O₃ from the Materials Project and solid Ti₅Si₃O (structure by analogy). That heat depends on how stable solid Ti₅Si₃O really is, for which only a predicted structure was used. The higher the heat at saturation, the less dissolves there. The other elements' sites weren't calculated, and may be cheaper. The host lies 42 meV per atom above its competing phases of other formulas, and is taken as level with them for the chemical potentials, which is a convention: setting them by the host and some of those phases could move a heat by many times that much.", "Relaxing moves the nearest atoms: 6 Ti by 0.06 Å outwards on average. The O ends 0.02 Å off the site, and as nearest neighbours has 6 Ti at 2.15 to 2.18 Å. By the cell's stress and the host's bulk modulus, each atom of O would swell the crystal by 1.2 Å³, or 11% of a mean atom's volume. This state has no moments, and no run started with one on the solute.", "No site between the atoms was calculated. The cell was relaxed again after the O had been pushed 0.3 Å off its place, so that no symmetry could hold it. That gained no more than 0.02 eV. A lower form may still have been missed. Zero-point motion and the entropy of vibrations are left out."]}, "run_times": {"this_property": ["Choice of a supercell: 1 s on 16 vCPUs (AMD EPYC).", "r²SCAN single point, 5 runs: from 7 s (12 atoms, 1,764 k-points) to 4.8 min (108 atoms, 196 k-points) on 16 vCPUs (Intel Xeon), summing to 6.8 min.", "r²SCAN relaxation in a fixed cell, 3 runs (108 atoms, 18 k-points, 5 steps): 72 s to 3.5 min each on 16 vCPUs (Intel Xeon), summing to 6.1 min.", "Together these used 3.5 vCPU-hours.", "Its runs, timed or not, include those on the perfect crystal, but not any shared ones behind its elements' energies and its competing phases."]}}